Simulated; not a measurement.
{"formula": "K2CrCl5·H2O", "space_group": "Pnma", "property": "magnetic ground state among collinear orders", "method": {"name": "r²SCAN+U (U = 1 eV on Cr)", "program": "dft", "known_error": "On oxides and halides with a U in our tests, it told rightly whether a magnet has a net moment or is an antiferromagnet in 158 of 184, missed measured ordered moments by 0.3 μB on average, and gave an order to 10 of 11 that really have none. Its competing phases and elements may have used one too. Put on one zero, their energies agreed within 0.13 meV per atom in nine of ten, but about one magnetic run in fifty ended in another state."}, "notes": ["The moments are spins alone, and a site's is that within a sphere whose radius is about 0.4 of its atom's shortest bond.", "In our tests on five chlorides and bromides, the gap in r²SCAN with a U was up to 1.5 eV too narrow."], "caution": "Some of these results are doubtful; see the notes after them.", "structure": {"cell": {"a": 13.546, "b": 9.243, "c": 7.419}, "sites": [["K", "8d", 0.1522, 0.0016, 0.1254], ["Cr", "4c", 0.3948, 0.25, 0.1938], ["O", "4c", 0.0199, 0.25, 0.4519], ["H", "8d", 0.0371, 0.1647, 0.5235], ["Cl", "4c", 0.2521, 0.25, 0.3713], ["Cl", "4c", 0.2993, 0.25, 0.9267], ["Cl", "4c", 0.492, 0.25, 0.4599], ["Cl", "8d", 0.1001, 0.0047, 0.6937]], "relaxed_in": "r²SCAN+U (U = 1 eV on Cr)", "starting_structure": "a calculated one from the Materials Project"}, "values": {"magnetic_order": "antiferromagnetic", "kind_of_order_is_decided_in_this_method": true, "net_moment_μB_per_formula_unit": 0.0, "site_moments_μB": {"Cr": [2.5, -2.5]}, "list_of_orders": [{"order": "the ground state's order (spins opposed in all of the Cr–Cr pairs at 6.14 Å, none at 6.82 Å and none at 7.42 Å)", "energy_meV_per_magnetic_atom": -1.0}, {"order": "spins opposed in all of the Cr–Cr pairs at 6.14 Å, all at 6.82 Å and none at 7.42 Å", "energy_meV_per_magnetic_atom": -0.7}, {"order": "spins opposed in half of the Cr–Cr pairs at 6.14 Å, all at 6.82 Å and none at 7.42 Å", "energy_meV_per_magnetic_atom": -0.6}, {"order": "spins opposed in half of the Cr–Cr pairs at 6.14 Å, all at 6.82 Å and all at 7.42 Å", "energy_meV_per_magnetic_atom": -0.6}, {"order": "parallel spins", "energy_meV_per_magnetic_atom": 0}]}, "ground_state": {"method": "r²SCAN+U", "program": "dft", "energy_above_hull_meV_per_atom": 0}, "notes_on_the_results": {"notes": ["By their coarse meshes of k-points, the list's energies can be several meV off.", "Spins are opposed in all of the Cr–Cr pairs at 6.14 Å and in none at 6.82 Å. The spins form alternating (010) layers, 4.6 Å apart. With its spins parallel, the net moment is 3.00 μB per formula unit, which counts the spin outside the spheres too.", "This is the lowest state found from 13 collinear starts. The list's distances and energies, per Cr, are from rougher runs with fewer k-points, on the structure relaxed from parallel spins. With the full k-points, and relaxed only where that promised a gain, this state lies 1.0 meV per Cr below parallel spins. Relaxing this order promised next to no gain, so its structure is the one to which the parallel start relaxed. The list leaves out further states, from −0.6 up."]}}